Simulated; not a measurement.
{"formula": "InTe5", "space_group": "Cm", "property": "electric field gradients and quadrupole couplings", "method": {"name": "r²SCAN+rVV10", "program": "dft", "known_error": "In our tests on 74 crystals, 83 quadrupole couplings of various elements lay typically 10% from the measured ones, and within 25% four times in five, though small ones can be far off."}, "notes": ["The gradients are for atoms at rest. Vzz is the tensor's principal value of largest size. A coupling is the size of eQVzz/h, for the isotope's tabulated quadrupole moment Q (Stone, IAEA, INDC(NDS)-0833, 2021). A site's number counts its element's sites in the structure's order.", "Spin–orbit coupling is left out, which can move the gradients at and beside In and Te. In our tests it moved some heavy elements' by next to nothing, and Bi's in Bi₂Se₃ by over half."], "caution": "The crystal's structure or ground state is in some doubt; see the notes after the results.", "values": {"sites": {"In": {"Vzz_1e21_V_per_m2": 2.8, "asymmetry": 0.46, "Vzz_axis": "at 81° to its shortest bond (to Te)", "isotope": "115In", "quadrupole_coupling_size_MHz": 52.2, "highest_NQR_line_MHz": 8.55}, "Te1": {"Vzz_1e21_V_per_m2": -9.79, "asymmetry": 0.52}, "Te2": {"Vzz_1e21_V_per_m2": -14.7, "asymmetry": 0.51}, "Te3": {"Vzz_1e21_V_per_m2": 37.6, "asymmetry": 0.59}, "Te4": {"Vzz_1e21_V_per_m2": 7.38, "asymmetry": 0.24}, "Te5": {"Vzz_1e21_V_per_m2": -49.5, "asymmetry": 0.1}}}, "structure": {"cell": {"a": 7.646, "b": 4.275, "c": 11.483, "beta": 91.01}, "sites": [["In", "2a", 0, 0, 0], ["Te", "2a", 0.0676, 0, 0.4991], ["Te", "2a", 0.3209, 0, 0.8567], ["Te", "2a", 0.3675, 0, 0.3366], ["Te", "2a", 0.6576, 0, 0.1462], ["Te", "2a", 0.7026, 0, 0.6614]], "relaxed_in": "r²SCAN+rVV10", "starting_structure": "a calculated one from the Alexandria database"}, "ground_state": {"method": "r²SCAN+rVV10", "program": "dft", "energy_above_hull_meV_per_atom": 97, "magnetic_order": "none"}, "notes_on_the_results": {"notes": ["By Löwdin's projections, In's p orbital along the axis of Vzz holds 0.59 electrons, and the two across it 0.61 each on average. These counts move charge from anions to cations, so they compare only between sites with like neighbours, and to about 0.03 electron. In our tests an imbalance of under 0.2 electron followed the gradient poorly.", "At Te1, Te2, Te3, Te4 and Te5, a coarser mesh of k-points may change the gradient by up to a quarter, or by 0.04 × 10²¹ V/m² where it is small.", "The remaining notes are on the crystal's structure and ground state.", "The crystal's relaxation moved far from the starting structure."]}, "run_times": {"this_property": ["r²SCAN+rVV10 single point with electric field gradients, 2 runs (6 atoms): 20 s (960 k-points) and 38 s (2,166 k-points) on 16 vCPUs (AMD EPYC).", "r²SCAN+rVV10 single point (6 atoms, 576 k-points): 17 s on 16 vCPUs (AMD EPYC).", "Together these used 20 vCPU-minutes."]}}